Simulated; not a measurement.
{"formula": "Zr3V2Ga6", "space_group": "Pmmn", "property": "altermagnetism and spin splitting", "method": {"name": "r²SCAN", "program": "The DFT code and BoltzTraP2 26.3.1", "known_error": "Its classing of a given order agreed with a second analysis for all 137 antiferromagnets in our tests, and r²SCAN overstated the largest splitting by 40% in the one metal that we set against photoemission (Yang et al., arXiv:2405.12575)."}, "caution": "The crystal's structure or ground state is in some doubt; see the notes after the results.", "values": {"is_altermagnet": true, "largest_spin_moment_within_a_sphere_μB": 1.66, "wave_type": "d", "mean_splitting_in_the_top_1_eV_of_filled_states_eV": 0.044, "mean_splitting_in_the_bottom_1_eV_of_empty_states_eV": 0.075, "largest_splitting_in_those_filled_states_eV": 0.333, "largest_spin_polarisation_of_a_current_percent": 11, "is_clearly_below_other_sorts_of_order": null, "best_other_order_less_best_altermagnet_meV_per_magnetic_atom": 17}, "structure": {"origin_choice": 2, "cell": {"a": 5.448, "b": 8.868, "c": 7.799}, "sites": [["Zr", "2a", 0.25, 0.25, 0.2262], ["Zr", "4e", 0.25, 0.529, 0.6468], ["V", "4c", 0, 0, 0], ["Ga", "2a", 0.25, 0.25, 0.8688], ["Ga", "2b", 0.25, 0.75, 0.9281], ["Ga", "4e", 0.25, 0.5605, 0.273], ["Ga", "4f", 0.0097, 0.25, 0.5468]], "relaxed_in": "r²SCAN", "starting_structure": "a guess, made by putting other elements into another crystal's structure, and relaxing or resizing it with learned potentials"}, "ground_state": {"method": "r²SCAN", "program": "dft", "energy_above_hull_meV_per_atom": 15, "magnetic_order": "antiferromagnetic"}, "notes_on_the_results": {"notes": ["In the calculated order, spins are opposed in all of the V–V pairs at 2.72 Å. The real crystal's pattern can be another.", "It is an altermagnet, of d-wave type. No translation or inversion takes one spin's atoms to the other's, but a twofold rotation does. So the two spins' bands are split, with a sign that changes across two surfaces through Γ. Of the orders that were searched, the best that isn't an altermagnet lies 26 meV per V higher. That compares the best order of each sort on the structure and k-points of the search's rougher runs, and so leaves out what each gains by relaxing. The two oppose about the same shares of the near pairs of spins, so a list of orders by those shares may show them as one. An order that alternates from cell to cell is no altermagnet. For each of the 7 distinct ways to double the cell, the one that is most like this order was also run, with no atom moved from this order's own relaxed structure. The lowest of those, which alternates across the (010) planes, lies 17 meV per V higher. The energy that is given for the best other order counts the lowest of the doubled cells too.", "The splittings leave out spin–orbit coupling, and are between each band and the same band of the other spin at its k-point. A mean splitting is over a mesh of 251 k-points that is skewed to keep off the planes where symmetry allows no splitting. The largest splitting found in the top 1 eV of the filled states is 0.33 eV, between −0.09 and +0.25 eV from the Fermi level, at a point near k = (0.28, 0.32, 0.3). Bands are paired in order of energy, which understates a splitting where they cross. By BoltzTraP2, at 300 K and with one relaxation time for both spins, a current is polarised by up to 11%, one way along [3 0 1] and the other way along [3 0 −1]. Here k is in the reciprocal axes of the conventional cell.", "The remaining notes are on the crystal's structure and ground state.", "Only some starts reach its moments, and DFT often gives such a metal moments that the real one lacks, so this one's may not be real."]}, "run_times": {"this_property": ["r²SCAN single point with band energies (22 atoms, 240 k-points, bands at 125 k-points, spin-polarised): 71 s on 16 vCPUs (AMD EPYC).", "BoltzTraP2, band interpolation and Boltzmann transport for one spin (22 atoms, 10 bands, 165 irreducible k-points): 2 s on 16 vCPUs (Intel Xeon).", "r²SCAN single point, 8 runs (spin-polarised): from 69 s (22 atoms, 128 k-points) to 3.6 min (44 atoms, 64 k-points) on 16 vCPUs, summing to 16 min.", "Together these used 4.6 vCPU-hours."]}}